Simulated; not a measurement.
{"formula": "GaAl7O12", "space_group": "R-3", "property": "point defect", "of": {"defect": "F on O's site", "site": ["O", "18f", 0.0025, 0.1565, 0.2523]}, "method": {"name": "r²SCAN supercell at one k-point, searched from several starting structures in PBEsol, corrected for its size, and set against HSE06's band edges, with the energies of the states that are stable or nearly so from a larger supercell of 160 atoms", "program": "VASP 6.6.1, with our DFT code for the band edges and the permittivity, and pydefect 0.10.1 for the correction", "known_error": "Twenty donors' levels were 0.15 eV from measured ones on average, but the seven deeper than 0.1 eV were 0.4 off and the worst 1.4; formation energies were 0.5 eV off for Schottky and Frenkel pairs, nearly all in halides, and a like calculation of neutral oxygen vacancies was 0.8 eV off; those tests had no larger supercell."}, "notes": ["Only the nearest neighbours are listed, so longer bonds may be left out. An element's sites are numbered in the order in which the structure lists them. HSE06 often makes so wide a gap too narrow, by a few tenths of an eV or, in the widest, by over 2 eV, so levels may lie further from one edge or both than is given, and one just inside the true gap may be missed. The edges' error also passes into the formation energies of charged states, and of those with a shallow or localised carrier.", "The remaining notes are on the crystal's structure and ground state.", "The gap in r²SCAN is typically 20 to 30% too narrow, by our tests."], "caution": "Some of these results are doubtful; see the notes after them.", "values": {"host_band_gap_eV": 7.4, "stable_charges": [1, 0], "further_charges_may_be_stable": true, "transition_levels": [{"charges": "+1/0", "above_valence_band_eV": null, "below_conduction_band_eV": null}], "formation_energy_with_fermi_level_at_valence_band_top_eV": {"+1": -2.91, "0": null, "-1": 10.54}, "formation_energy_with_fermi_level_in_mid_gap_eV": 0.79, "growth_for_these_energies": {"favours_the_defect": "most", "chemical_potentials_from_elements_at_0_K_eV": {"F": -4.08, "O": -3.36}, "in_equilibrium_with": ["the phases into which the crystal would decompose, in its place", "solid Al₂O₃ from the Materials Project", "solid AlF₃ from the Materials Project", "solid GaO from our own calculations"]}, "unpaired_electrons": {"+1": 0, "0": 1}}, "structure": {"cell": {"a": 9.575, "c": 13.056}, "sites": [["Ga", "6c", 0, 0, 0.1435], ["Al", "6c", 0, 0, 0.3511], ["Al", "18f", 0.0017, 0.5011, 0.1475], ["Al", "18f", 0.0024, 0.5004, 0.3514], ["O", "18f", 0.0005, 0.347, 0.7513], ["O", "18f", 0.0025, 0.1565, 0.2523], ["O", "18f", 0.0138, 0.179, 0.5833], ["O", "18f", 0.0139, 0.8276, 0.0815]], "relaxed_in": "r²SCAN", "starting_structure": "an ordered model of a disordered alloy, made by putting other elements into a structure from the Materials Project or the Crystallography Open Database and relaxing it with the learned potential PET-OMat"}, "ground_state": {"method": "r²SCAN", "program": "our DFT code", "energy_above_hull_meV_per_atom": 8, "magnetic_order": "none"}, "notes_on_the_results": {"notes": ["Charges from +1 to −1 were calculated, in a supercell of 80 atoms whose images lie 9.6 Å apart. There, at one mean-value k-point, away from Γ, VASP relaxed 45 defect structures with PBEsol, and then, with r²SCAN, the best at each charge that the defect held. A relaxation stops, often at its first step in the second functional, once it is predicted to gain under 4 meV more in the first or 8 meV in the second, and that gain is counted. One that runs out of steps may have up to 50 meV left. The size correction (after Kumagai and Oba) uses a static permittivity of 9.6 to 12.0 by axis. Each of three sites of O had its own search through the charges. The numbers here are for the site O2, on which the defect costs least in r²SCAN, to within 0.05 eV, at a charge of 0. Of the four sites that O has, only three were calculated.", "Aligned by the mean electrostatic potential, HSE06's valence-band top lies 0.88 eV below r²SCAN's, and its conduction-band bottom 0.15 eV above r²SCAN's, whose gap is 6.37 eV with the supercell's settings. Unless it is said below, a deep level stays put while those edges move, so its depth changes by that edge's shift.", "With r²SCAN, VASP also relaxed the states that are stable or nearly so in a larger supercell, of 160 atoms whose images lie 11.9 Å apart, and corrected them likewise. That changed their energies by 0.00 eV at +1, −0.06 eV at 0 with the electron trapped and −0.07 eV at −1. The results include those changes, while the structures, the relaxation that follows a capture and any other state's energy are the first cell's. Counting from the valence-band top, the first cell alone gave (+1/0) at 5.90 eV. Not all of that is settled.", "It isn't known whether the defect can turn negative.", "At a charge of +1, it has 3 Al at 1.92 to 2.16 Å and 1 Ga at 2.26 Å, where O had 3 Al at 1.85 to 1.97 Å and 1 Ga at 2.06 Å. At a charge of 0 the defect has the localised electron. 49% of its orbital is on one Ga, with 34% in all on four O nearby. The Ga's 5 bonds to O, of 1.85 to 2.06 Å, lengthen by between 0.05 and 0.23 Å.", "At a charge of −1 it or the atoms near it can rearrange, but the best such structure that was found misses being stable by 0.21 eV where it comes nearest: it has 3 Al at 1.80 to 2.15 Å, where O had 3 Al at 1.85 to 1.97 Å and 1 Ga at 2.06 Å (of which 1 Ga is now 2.58 Å away), and lies 0.6 Å off the site.", "These energies put the crystal 8 meV per atom above its competing phases of other formulas, which is within the functional's error, so it is taken as level with them, which narrows the chemical potentials' range or fixes them.", "The following capture's numbers are only for information, and aren't settled, since the energy of one of its two charges isn't. At a charge of 0 the defect can capture a hole from the valence-band top, which frees 5.85 eV. The atoms then move, by 2.0 amu^½ Å in mass-weighted distance, and give 1.80 eV to phonons, so the emission peaks at 4.04 eV. Of that relaxation, 0.46 eV is the correction for the cell's size, mostly for the ions' polarisation beyond it. The motion and its forces are only those within the cell. By the forces that set off that motion, the phonons' mean energy is 76 meV, and so the Huang–Rhys factor is 24. That makes the band 0.87 eV wide at half its height in the cold, and 0.92 eV at 300 K. The two states' parabolas cross 2.3 eV up, which is the classical barrier to capture without light. Any error in HSE06's gap passes into these energies.", "The levels on the other sites are only for information, and are from r²SCAN's energies in the first supercell, counted from HSE06's valence-band top. On O1 it costs 0.02 eV more in mid-gap, and has (+1/0) at 6.38 eV; (0/−2) unsettled at 7.29 eV. On O3 it costs 0.05 eV more in mid-gap, and has (+1/0) at 6.11 eV; (0/−1) unsettled at 7.31 eV.", "At a charge of 0 the electron is loosely trapped. In our tests such ones came out up to 1.1 eV deeper than in HSE06, so that charge's energy and levels aren't settled.", "These numbers aren't settled, and are only for information. With the Fermi level at the valence-band top, the formation energy came out at 2.94 eV at a charge of 0. A localised carrier's energy is from an orbital of the distorted cell without it, and moves with its band edge from r²SCAN to HSE06. Counted from the valence-band top, the runs put the level (+1/0) at 5.84 eV.", "F₂ and O₂ are taken as no richer than at 1000 K and 1 bar, and all else is at 0 K. With the Fermi level less than 2.91 eV above the valence-band top its energy is below zero, so it would form until it had pushed the Fermi level back."]}, "run_times": {"this_property": ["Our DFT code, r²SCAN single point (40 atoms, 32 k-points): 21 s on 4 vCPUs (AMD EPYC 7R32).", "Our DFT code, HSE06 single point with band energies (40 atoms, 3×3×3 k-mesh, bands at 4 k-points): 71 s on 16 vCPUs (AMD EPYC 9R45).", "Our DFT code, r²SCAN single point with band energies (40 atoms, 54 k-points, bands at 4 k-points): 31 s on 4 vCPUs (AMD EPYC 7R43).", "Our DFT code, r²SCAN DFPT Γ-point phonons, permittivity and Born charges with their ground state (40 atoms, 32 k-points, further k-points of its own for the field's response): 69 s on 16 vCPUs (AMD EPYC).", "pydefect, finite-size charge corrections, 61 runs: 2 to 3 s each on 4 vCPUs, summing to 2.1 min.", "Its runs, timed or not, include those on the perfect crystal, and any on an element, but not those behind its hull of competing phases."]}}